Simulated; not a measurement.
{"formula": "Zr2Cu7", "space_group": "C2/m", "property": "orbital make-up of the electronic states", "method": {"name": "r²SCAN, with Löwdin's projections of the states", "program": "our DFT code", "known_error": "In our tests on 61 crystals, our DFT code and VASP agreed within 0.05 eV on a centre and 1 point on a share nine times in ten, but another choice of orbitals often changes a share by 10 to 60% of itself, and typically moves a centre by 0.1 eV, or by 0.3 for an early metal's d and 0.7 for a metal's p."}, "notes": ["Our DFT code projects the states on free atoms' orbitals, made orthogonal by Löwdin's method, and our own script averages over energy, so counts and shares are approximate.", "A shell's centre is the mean energy of the middle 80% of its filled states, over all its element's atoms, and its marks are the means around their 10% and 90% points. Its count includes its share of the bonds, so a formally empty shell has one too.", "Energies are from the Fermi level, and states are counted down to −12 eV, or −17 for Zr 4d. A shell may have gaps between its marks, so its centre is a mean and needn't be a level. Weight in a distant band can pull a mark far out, and the centre too.", "Densities of states are of both spins, and are converged to about 5%, except beside narrow peaks and in dips. Those at the Fermi level are averaged over about 0.1 eV, so beside a steep edge they take in its tail.", "The rest of the states lies in shells that aren't named, such as most elements' outer s, or in no orbital, as between the atoms. Most metals' empty p shells aren't projected on, so their neighbours' counts and shares take in part of that weight."], "values": {"filled_shells": {"Zr 4d": {"electrons_per_atom": 3.3, "centre_eV": -2.37, "lower_mark_eV": -5.3, "upper_mark_eV": -0.2}, "Cu 3d": {"electrons_per_atom": 9.7, "centre_eV": -3.36, "lower_mark_eV": -4.6, "upper_mark_eV": -2.2}}, "states_at_the_fermi_level_per_eV_per_atom": 0.64, "mean_states_per_eV_per_atom_in_ranges_from_the_fermi_level": {"−1.5 to 0 eV": 0.52, "−0.3 to 0 eV": 0.68, "0 to 0.3 eV": 0.55, "0 to 1.5 eV": 0.53}, "shares_at_the_fermi_level_percent": {"Zr 4d": 47, "Cu 3d": 20, "the rest": 32}, "states_at_the_fermi_level_per_eV_per_atom_of_its_element": {"Zr 4d": 1.35, "Cu 3d": 0.17}}, "structure": {"cell": {"a": 4.792, "b": 8.316, "c": 6.463, "beta": 106.06}, "sites": [["Zr", "4i", 0.3959, 0, 0.7319], ["Cu", "2a", 0, 0, 0], ["Cu", "4e", 0.25, 0.25, 0], ["Cu", "8j", 0.1291, 0.1638, 0.3472]], "relaxed_in": "r²SCAN", "starting_structure": "a calculated one, made by putting other elements into a structure from the Materials Project or the Crystallography Open Database and relaxing it with the learned potential PET-OMat"}, "ground_state": {"method": "r²SCAN", "program": "our DFT code", "energy_above_hull_meV_per_atom": 6, "magnetic_order": "none"}, "notes_on_the_results": {"notes": ["Within 1.5 eV of the Fermi level the density of states, per eV and atom and averaged over about 0.1 eV, is highest (0.78) at +1.30 eV. Within 1.5 eV of the Fermi level it is lowest (0.39) at +0.50 eV."]}, "run_times": {"this_property": ["Our DFT code, r²SCAN single point with density of states (9 atoms, 486 k-points, 2,816-point k-mesh for the density of states): 48 s on 16 vCPUs (AMD EPYC)."]}}